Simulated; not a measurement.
{"formula": "AgPuRuO6", "space_group": "C2/c", "property": "band gap", "method": {"name": "HSE06, without phonons or spin–orbit coupling", "program": "dft", "known_error": "We have no test on such magnets, and in our tests on four magnetic dioxides of actinides HSE06 missed the measured gap by 0.3 eV on average."}, "notes": ["Whether the gap is direct is judged in the zone of the magnetic cell, which is twice as large as the crystal's primitive cell and folds its bands.", "HSE06 with spin–orbit coupling isn't set up here for magnets.", "Spin–orbit coupling, which is left out, splits a partly filled f shell, and may change this gap markedly.", "The remaining notes are on the crystal's structure and ground state.", "A partly filled 5f shell has several states in r²SCAN, and a calculation can end in one that is up to 0.1 eV per atom above the lowest, with another gap and another ranking of the magnetic orders.", "r²SCAN puts the filled 5f levels of plutonium too high and the empty ones too low, which can close a gap.", "Without a U, r²SCAN can turn an insulating oxide or halide with moments into a metal.", "The magnetic orders were compared without spin–orbit coupling, which is strong on Ru, and can change which is lowest.", "r²SCAN can give a metal moments that are too large, or that the real one lacks, and can choose the wrong order."], "caution": "Some of these results are doubtful; see the notes after them.", "values": {"band_gap_eV": 1.29, "gap_type": "indirect", "least_direct_gap_eV": 1.35, "band_gap_with_spin_orbit_eV": null}, "structure": {"cell": {"a": 5.174, "b": 9.817, "c": 9.427, "beta": 90.34}, "sites": [["Ag", "4a", 0, 0, 0], ["Pu", "4e", 0, 0.3031, 0.25], ["Ru", "4e", 0, 0.6251, 0.25], ["O", "8f", 0.1562, 0.4904, 0.3612], ["O", "8f", 0.1818, 0.2173, 0.8567], ["O", "8f", 0.201, 0.1467, 0.3707]], "relaxed_in": "r²SCAN", "starting_structure": "a calculated one from the Alexandria database"}, "ground_state": {"method": "r²SCAN", "program": "dft", "energy_above_hull_meV_per_atom": 62, "band_gap_eV": 0.0, "band_gap_with_spin_orbit_eV": 0.0, "magnetic_order": "antiferromagnetic"}, "notes_on_the_results": {"notes": ["HSE06 can hold up moments and open a false gap in a compound of a 4d or 5d metal that is really a metal, as many ruthenates and molybdates are.", "The structure was relaxed as a metal's, since r²SCAN leaves it no gap.", "The remaining notes are on the crystal's structure and ground state.", "The crystal's relaxation began in space group P-31c with 18 atoms in the primitive cell, and didn't keep that symmetry.", "The ground state's moments on plutonium are the spins alone, without the orbital moments that spin–orbit coupling brings. The real moments on plutonium, and their order, may be quite different, or they may vanish.", "Against the structure on which the magnetic orders were first compared, the lowest one's relaxation strains the crystal by up to 4.4% and shifts atoms by up to 0.35 Å.", "Spin–orbit coupling takes the ground state's density of states at the Fermi level from 0.09 to 0.13 per eV per atom."]}, "run_times": {"this_property": ["HSE06 single point with band energies, 2 runs (36 atoms, 45 k-points, bands at 11 k-points, spin-polarised): 39 to 71 min each on 32 vCPUs (Intel Xeon).", "PBEsol+U single point, 2 runs (36 atoms, 6 k-points, spin-polarised): 55 s to 2.3 min each on 4 vCPUs (Intel Xeon).", "PBEsol+U search for the lowest filling of the orbitals (36 atoms, 6 k-points, spin-polarised, light settings): 7.3 min on 4 vCPUs (Intel Xeon).", "Together these used 60 vCPU-hours."]}}